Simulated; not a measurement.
{"formula": "ScZr5", "space_group": "Amm2", "property": "plasma frequency and Fermi velocity", "method": {"name": "r²SCAN", "program": "The DFT code and BoltzTraP2 26.3.1", "known_error": "In our tests on 28 metals, its plasma frequencies missed the measured ones by 13% in the median and were mostly too high, most of all in the magnets Fe and FeSn, at 1.7 and 2.6 times the measured."}, "notes": ["BoltzTraP2 interpolated the bands from 651 irreducible k-points. The sums over the Fermi surface are at 300 K, without spin–orbit coupling. The plasma frequency is Drude's, unscreened. All electrons are taken to have one mean free path λ, which isn't calculated. Correlations that make electrons heavier are left out."], "structure": {"cell": {"a": 5.131, "b": 3.248, "c": 16.968}, "sites": [["Sc", "2a", 0, 0, 0], ["Zr", "2a", 0, 0, 0.332], ["Zr", "2a", 0, 0, 0.6657], ["Zr", "2b", 0.5, 0, 0.1099], ["Zr", "2b", 0.5, 0, 0.4419], ["Zr", "2b", 0.5, 0, 0.7763]], "relaxed_in": "r²SCAN", "starting_structure": "a calculated one from the Alexandria database"}, "values": {"plasma_frequency_eV": 2.96, "rms_fermi_velocity_1e5_m_per_s": 3.33, "resistivity_times_mean_free_path_1e-16_ohm_m2": 20.5, "lowest_plasma_frequency_eV": 2.64, "highest_plasma_frequency_eV": 3.42, "resistivity_times_mean_free_path_along_best_axis_1e-16_ohm_m2": 16.9, "resistivity_times_mean_free_path_along_worst_axis_1e-16_ohm_m2": 23.4}, "ground_state": {"method": "r²SCAN", "program": "dft", "energy_above_hull_meV_per_atom": 21, "magnetic_order": "none"}, "notes_on_the_results": {"notes": ["The plasma frequency is 3.42 eV along b, 2.76 along c and 2.64 along a, with a root mean square of 2.96. On their own k-mesh, these sums have 0.71 states per eV and atom at the Fermi level.", "The resistivity times λ is 16.9 × 10⁻¹⁶ Ω m² along b, 22.6 along a and 23.4 along c, with a harmonic mean of 20.5.", "The remaining notes are on the crystal's structure and ground state.", "Another structure of this formula, one built by analogy with a form of ScHf₅, in space group P-62m, lies 7 meV per atom below the crystal."]}, "run_times": {"this_property": ["r²SCAN single point with band energies (6 atoms, 336 k-points, bands at 108 k-points): 27 s on 4 vCPUs (Intel Xeon).", "r²SCAN single point with band energies, 4 runs (6 atoms, 336 k-points): from 8 s to 25 s (both of those: bands at 320 k-points) on 16 vCPUs, summing to 68 s.", "BoltzTraP2, band interpolation and Boltzmann transport, 3 runs (6 atoms, 9 bands): from 3 s (108 irreducible k-points) to 5 s (651 irreducible k-points) on 4 vCPUs (Intel Xeon), summing to 13 s.", "Together these used 21 vCPU-minutes."]}}